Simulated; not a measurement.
{"formula": "Ba2InTaO6", "space_group": "Fm-3m", "property": "vacancy", "of": {"defect": "O vacancy", "charge": 0}, "method": {"name": "r²SCAN supercell, relaxed in a fixed cell", "program": "dft", "known_error": "In 25 pure metals the vacancy's energy was 0.3 eV from the measured one on average and up to 1.1 eV off, and O's in twelve oxides 0.8 eV and up to 1.9; no alloy or metallic compound was checked, and of magnetic compounds only two oxides, whose O vacancies were 0.3 and 0.9 eV too high."}, "notes": ["It is in a supercell of 60 atoms that repeats every 10.2 Å.", "In the compound the chemical potential of O is at most its element's, and wherever it is lower, the vacancy costs less by as much.", "Only the neutral defect was calculated, though in a crystal with a gap a charged one may cost less.", "The values leave out spin–orbit coupling.", "The remaining notes are on the crystal's structure and ground state.", "In a wide-gap oxide of Ti, V, Nb, Ta, Mo or W, the gap in r²SCAN is typically 0 to 15% below the measured edge of absorption, by our tests."], "values": {"formation_energy_with_its_atom_put_in_its_element_eV": 5.25, "the_same_with_no_atom_moved_eV": 6.18, "element_as": "O₂ molecules", "change_of_net_moment_muB": 0.0}, "structure": {"cell": {"a": 8.305}, "sites": [["Ba", "8c", 0.25, 0.25, 0.25], ["In", "4a", 0, 0, 0], ["Ta", "4b", 0.5, 0.5, 0.5], ["O", "24e", 0.2604, 0, 0]], "relaxed_in": "r²SCAN", "starting_structure": "a calculated one from the Materials Project"}, "ground_state": {"method": "r²SCAN", "program": "dft", "energy_above_hull_meV_per_atom": 0, "magnetic_order": "none"}, "notes_on_the_results": {"notes": ["Relaxing moves the nearest atoms: 1 Ta by 0.10 Å outwards; 1 In by 0.56 Å inwards.", "The crystal's gap in r²SCAN is 4.80 eV, and the vacancy leaves 2.0 electrons in it, about 1.6 eV above the valence band.", "A learned potential (PET-OMat) gave DFT its first guess. It also pushed the atoms around this vacancy to look for other minima, and the lowest that it reached in that way led DFT to the same energy as another starting structure. From the undistorted crystal, DFT reached the same energy."]}, "run_times": {"this_property": ["The learned potential PET-OMat, relaxations of a supercell with a vacancy (59 atoms, 1 defect position): 27 s on 16 vCPUs (Intel Xeon).", "r²SCAN relaxation in a fixed cell, 4 runs (8 k-points): from 23 s (59 atoms, 8 steps) to 32 s (60 atoms, 5 steps) on 16 vCPUs (Intel Xeon), summing to 1.9 min.", "r²SCAN single point, 7 runs (59 atoms): from 16 s (8 k-points, spin-polarised) to 36 s (3×3×3 k-mesh) on 16 vCPUs, summing to 2.6 min.", "r²SCAN single point, 3 runs: from 8 s (10 atoms, 162 k-points) to 30 s (59 atoms, 8 k-points) on 4 vCPUs (AMD EPYC), summing to 46 s.", "Together these used 83 vCPU-minutes.", "Its runs, timed or not, include those on the perfect crystal, but not any shared ones behind its element's energy."]}}